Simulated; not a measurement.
{"formula": "ScRu5Ga6", "space_group": "Immm", "property": "electric field gradients and quadrupole couplings", "method": {"name": "r²SCAN", "program": "dft", "known_error": "In our tests on 74 crystals, 83 quadrupole couplings of various elements lay typically 10% from the measured ones, and within 25% four times in five, though small ones can be far off."}, "notes": ["The gradients are for atoms at rest. Vzz is the tensor's principal value of largest size. A coupling is the size of eQVzz/h, for the isotope's tabulated quadrupole moment Q (Stone, IAEA, INDC(NDS)-0833, 2021). A site's number counts its element's sites in the structure's order."], "caution": "Some of these results are doubtful; see the notes after them.", "values": {"sites": {"Sc": {"Vzz_1e21_V_per_m2": 2.54, "asymmetry": 0.93, "isotope": "45Sc", "quadrupole_coupling_size_MHz": 13.5, "highest_NQR_line_MHz": 2.63}, "Ru1": {"Vzz_1e21_V_per_m2": -3.0, "asymmetry": 0.23, "isotope": "101Ru", "quadrupole_coupling_size_MHz": 33.3, "highest_NQR_line_MHz": 9.9}, "Ru2": {"Vzz_1e21_V_per_m2": -0.85, "asymmetry": 0.69, "isotope": "101Ru", "quadrupole_coupling_size_MHz": 9.49, "highest_NQR_line_MHz": 2.64}, "Ru3": {"Vzz_1e21_V_per_m2": 2.29, "asymmetry": 0.46, "isotope": "101Ru", "quadrupole_coupling_size_MHz": 25.4, "highest_NQR_line_MHz": 7.34}, "Ga1": {"Vzz_1e21_V_per_m2": 2.36, "asymmetry": 0.26, "Vzz_axis": "along a", "isotope": "69Ga", "quadrupole_coupling_size_MHz": 9.77, "highest_NQR_line_MHz": 4.94}, "Ga2": {"Vzz_1e21_V_per_m2": 1.59, "asymmetry": 0.34, "Vzz_axis": "along its bonds to Ru and Sc", "isotope": "69Ga", "quadrupole_coupling_size_MHz": 6.57, "highest_NQR_line_MHz": 3.35}}}, "structure": {"cell": {"a": 4.294, "b": 6.149, "c": 12.845}, "sites": [["Sc", "2a", 0, 0, 0], ["Ru", "2d", 0.5, 0, 0.5], ["Ru", "4i", 0, 0, 0.3315], ["Ru", "4j", 0.5, 0, 0.1507], ["Ga", "4h", 0, 0.2196, 0.5], ["Ga", "8l", 0, 0.2664, 0.1773]], "relaxed_in": "r²SCAN", "starting_structure": "a calculated one from the Alexandria database"}, "ground_state": {"method": "r²SCAN", "program": "dft", "energy_above_hull_meV_per_atom": 48, "magnetic_order": "none"}, "notes_on_the_results": {"notes": ["By Löwdin's projections, Ga1's p orbital along the axis of Vzz holds 0.72 electrons, and the two across it 0.75 each on average; Ga2's p orbital along the axis of Vzz holds 0.73 electrons, and the two across it 0.73 each on average. These counts move charge from anions to cations, so they compare only between sites with like neighbours, and to about 0.03 electron. In our tests an imbalance of under 0.2 electron followed the gradient poorly.", "At Sc, Ru1, Ru2 and Ru3, a coarser mesh of k-points may change the gradient by up to a quarter, or by 0.04 × 10²¹ V/m² where it is small.", "Where the asymmetry is near 1, Vzz's sign and axis say little."]}, "run_times": {"this_property": ["r²SCAN single point with electric field gradients, 2 runs (12 atoms): 11 s (540 k-points) and 19 s (1,125 k-points) on 16 vCPUs (AMD EPYC).", "r²SCAN single point (12 atoms, 540 k-points): 15 s on 16 vCPUs (AMD EPYC).", "Together these used 12 vCPU-minutes."]}}